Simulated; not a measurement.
{"material": "amorphous Ti₆₂Hf₃₀Ta₈ oxide", "family": "optical oxide films and glasses", "design": {"base": "Ti", "second": "Hf", "second_percent": 30, "third": "Ta", "third_percent": 8, "fourth": null, "fourth_percent": 0}, "nominal_atomic_percent": {"Hf": 9.87, "O": 67.11, "Ta": 2.63, "Ti": 20.39}, "method": "The learned potential PET-MAD-S 1.6 cooled 6 melts of about 99 atoms (starting temperature 3600 to 4400 K) at 79 to 96 K/ps, with its pressure corrected to DFT's, to 45% of their starting temperature, and then to 300 K in a few ps. r²SCAN+rVV10 then relaxed each glass's atoms and volume at 0 K. Springs kept the hot anions from pairing. So fast a quench leaves more disorder than a real glass has, and the composition may really crystallise or unmix. VASP then calculated the cells in r²SCAN+rVV10 at one k-point, without spin. A cell counts as relaxed if no force is over 0.15 eV/Å. A learned potential proposes how the ions follow a strain or a field, and directions in which it slides are pinned. That can leave one cell's modulus a fifth too high. The moduli are Voigt's averages, an upper bound. Neighbours are counted within 1.32 times the cation's usual distance to its three nearest anions, and their means are over the cations. The mean bond length averages each kind of bond's median. The formation energy is from the elements' crystals and molecules, whose runs had their own cutoff and k-meshes, with no correction. The electrons' responses are plain r²SCAN's. The spectrum is of independent electrons on a finer mesh, with the empty bands raised by HSE06's shift. Tauc's line is fitted where α is 30,000 to 200,000 per cm, and no gap is given where it ends well below the cells' lowest transitions. The index is at 633 nm, from ε∞ in a finite field, with that spectrum's dispersion.", "check_against_measurements": {"summary": "Against measurements on dense films and bulk glasses of oxides and oxynitrides, this method's mean error, and its root-mean-square error in a change, were: density 1% low and 5% (45 cases); Young's modulus 18% low and 21% (29 cases); index 1% high and 3% (34 cases); dielectric constant κ 3% low and 37% (76 cases); Tauc gap 13% low and 23% (31 cases, and 1 with no value). Over amorphous materials of all sorts, they were 1% high and 2% for 50 bond lengths, and 1% high and 13% for 53 coordination numbers. No formation energy or thermal conductivity was compared.", "properties": {"density": {"bar": "met", "least_change_taken_as_resolved": "12%"}, "Young's modulus": {"bar": "missed, with an error in a change of 21% (23% among films), against a bar of 11% and 64% for predicting no change", "least_change_taken_as_resolved": "26%"}, "refractive index": {"bar": "missed, with an error in a change of 4.1% among films, against a bar of 3.5% and 19% for predicting no change", "least_change_taken_as_resolved": "7%"}, "dielectric constant κ": {"bar": "missed, with an error in a change of 37% (45% among films), against a bar of 15% and 90% for predicting no change", "least_change_taken_as_resolved": "57%"}, "Tauc gap": {"bar": "missed, with an error in a change of 23%, against a bar of 9% and 39% for predicting no change", "least_change_taken_as_resolved": "26%"}, "mean bond length": {"bar": "missed, with an error in a change of 2.7% among films, against a bar of 2% and 22% for predicting no change", "least_change_taken_as_resolved": "4%"}, "mean coordination number": {"bar": "missed, with an error in a change of 13% (15% among films), against a bar of 10% and 69% for predicting no change", "least_change_taken_as_resolved": "17%"}}}, "density_g_per_cm3": {"mean": 5.966, "standard_error": 0.063, "cells": 6}, "youngs_modulus_gpa": {"mean": 120.469, "standard_error": 3.266, "cells": 5}, "refractive_index": {"mean": 2.278, "standard_error": 0.021, "cells": 4}, "static_dielectric_constant": {"mean": 25.005, "standard_error": 0.896, "cells": 4}, "tauc_gap_ev": {"mean": 3.996, "standard_error": 0.057, "cells": 4}, "mean_coordination": {"mean": 5.877, "standard_error": 0.054, "cells": 6}, "mean_bond_length_angstrom": {"mean": 1.996, "standard_error": 0.004, "cells": 6}, "formation_energy_ev_per_atom": {"mean": -3.384, "standard_error": 0.008, "cells": 6}, "reuss_lower_bound_on_youngs_modulus_gpa": 106.131, "neighbours": {"Hf": {"O": {"number": 6.414, "median_distance_angstrom": 2.107}}, "O": {"Hf": {"number": 0.935, "median_distance_angstrom": 2.107}, "Ta": {"number": 0.241, "median_distance_angstrom": 1.992}, "Ti": {"number": 1.704, "median_distance_angstrom": 1.936}}, "Ta": {"O": {"number": 6.0, "median_distance_angstrom": 1.992}}, "Ti": {"O": {"number": 5.603, "median_distance_angstrom": 1.936}}}, "spectrum": {"note": "Near and below the gap it includes the defect states that so fast a quench leaves.", "photon_energy_ev": [3.0, 3.5, 4.0, 4.5, 5.0, 5.5, 6.0, 6.5, 7.0], "epsilon_2": [0.0, 0.006, 0.058, 0.732, 2.51, 4.438, 5.309, 5.43, 5.351]}, "notes_on_the_results": {"remarks": ["Cell 2 gave no elastic constants. They came out unstable, which this method's noise can cause.", "HSE06's highest filled and lowest empty levels at Γ, which may be a defect's, lie 4.04, 3.94, 3.50, 4.04 eV apart in the cells. It puts the six levels on each side of the gap 1.19 eV further apart, on average, than r²SCAN does.", "Tauc's line is fitted to the cells' mean r²SCAN spectrum of independent electrons, raised by that much, where α is 30,000 to 200,000 cm⁻¹. α first reaches 10,000 cm⁻¹ at 4.15 eV and 100,000 cm⁻¹ at 4.70 eV.", "The cells' own indices are 2.247, 2.250, 2.335, 2.280, and those cells' mean density is 5.956 g/cm³."]}, "run_times": ["melt and quench on the learned potential PET-MAD-S 1.6 (with VASP's single points, to correct its pressure), 6 runs (97 to 101 atoms): 7,523 to 15,535 s each on 4 vCPUs (AMD EPYC).", "r²SCAN+rVV10 relaxation in VASP, 6 runs (97 to 101 atoms): 558 to 2,505 s each on 16 vCPUs (AMD EPYC, Intel Xeon).", "r²SCAN response to a field in VASP, 4 runs (97 to 101 atoms): 1,045 to 2,806 s each on 16 vCPUs (AMD EPYC, Intel Xeon).", "r²SCAN+rVV10 force constants in VASP, 4 runs (97 to 101 atoms): 663 to 997 s each on 16 vCPUs (AMD EPYC, Intel Xeon).", "r²SCAN+rVV10 elastic constants in VASP, 5 runs (97 to 101 atoms): 1,102 to 2,395 s each on 16 vCPUs (AMD EPYC, Intel Xeon).", "HSE06 levels in VASP, 4 runs (97 to 101 atoms): 172 to 207 s each on 16 vCPUs (AMD EPYC, Intel Xeon).", "r²SCAN optical spectrum in VASP, 4 runs (97 to 101 atoms): 664 to 835 s each on 16 vCPUs (AMD EPYC).", "r²SCAN+rVV10 elastic constants in VASP, with no result: 1,091 s on 16 vCPUs (Intel Xeon)."]}